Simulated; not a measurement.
{"formula": "Ba3Te2O9", "space_group": "P6_3/mmc", "property": "refractive index and optical absorption", "method": {"name": "r²SCAN by independent particles, moved to HSE06's gap, without excitons, local fields, phonons or spin–orbit coupling", "program": "dft", "known_error": "In our tests on 54 crystals with direct gaps over 1.2 eV, it missed the refractive index measured below the gap by 3% on average, while Abbe numbers were about a quarter too high, and absorption near the edge was often only half the measured."}, "notes": ["If p, d or f levels of Te form a band edge, spin–orbit coupling mixes them, which can brighten a weak or forbidden transition, though not one that parity forbids, and can shrink the spread between polarisations.", "The remaining notes are on the crystal's structure and ground state.", "The gap in r²SCAN is typically 20 to 30% too narrow, by our tests."], "values": {"refractive_index_at_long_wavelengths": 1.88, "electronic_permittivity": 3.55, "refractive_index_at_589_nm": 1.91, "refractive_index_at_589_nm_by_polarisation": {"across c": 1.92, "along c": 1.91}, "birefringence_at_long_wavelengths": 0.009, "birefringence_at_589_nm": 0.009, "abbe_number": 43, "onset_of_direct_absorption_at_1_per_μm_eV": 4.83, "onset_above_band_gap_eV": 0.34, "onset_of_direct_absorption_at_10_per_μm_eV": 5.57, "direct_absorption_at_589_nm_per_μm": 0, "efficiency_of_an_ideal_solar_cell_0.5_μm_thick_by_direct_absorption_percent": 0.0}, "structure": {"cell": {"a": 5.88, "c": 14.359}, "sites": [["Ba", "2c", "1/3", "2/3", 0.25], ["Ba", "4f", "1/3", "2/3", 0.5608], ["Te", "4e", 0, 0, 0.1495], ["O", "6h", 0.8572, 0.7144, 0.25], ["O", "12k", 0.1634, 0.3268, 0.0911]], "relaxed_in": "r²SCAN", "starting_structure": "a measured one from the Crystallography Open Database"}, "ground_state": {"method": "r²SCAN", "program": "dft", "energy_above_hull_meV_per_atom": 0, "magnetic_order": "none"}, "notes_on_the_results": {"notes": ["Every transition is moved up by 1.09 eV, which makes the least direct gap 4.49 eV, as in HSE06. That is also its band gap.", "The transition across r²SCAN's least direct gap, at Γ, is forbidden or nearly so: its Kane energy 2|p|²/m is under 0.01 eV. The first transition at that point whose mean Kane energy is 1 eV or more lies 0.31 eV higher.", "Direct absorption that is under 1 per μm, but can still matter in a thick piece, begins at the least direct gap of 4.49 eV.", "Some polarisation reaches 1 per μm at 4.80 eV, and at 5.01 eV all of them do, a spread of 0.21 eV. By axis, it is first reached at 5.01 eV across c and 4.80 eV along c.", "Up to 11 eV, the mean ε₂, smoothed, has peaks of 2.4 at 6.2 eV, 6.7 at 9.8 eV and 7.3 at 10.8 eV.", "The onsets share the error of HSE06's gap. In our tests on crystals other than halides to which it gave 4 to 6 eV, HSE06 missed 14 measured band gaps by 0.4 eV on average, nearly always too narrow, and 28 edges of absorption by as much, either way."]}, "run_times": {"this_property": ["HSE06 single point with band energies (28 atoms, 32 k-points, bands at 1 k-point): 33 s on 16 vCPUs (AMD EPYC).", "r²SCAN single point with independent-particle optics, 2 runs (28 atoms, 50 k-points): 17 s (1 k-point for the optics, 76 empty bands) and 19 min (120 empty bands) on 4 vCPUs (AMD EPYC).", "Together these used 86 vCPU-minutes."]}}